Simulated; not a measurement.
{"formula": "YTiSn", "space_group": "P4/nmm", "property": "electric field gradients and quadrupole couplings", "method": {"name": "r²SCAN", "program": "dft", "known_error": "In our tests on 74 crystals, none a known magnet or with a U, 83 quadrupole couplings lay typically 10% from the measured ones, but small ones can be far off, and in four salts with nearly degenerate d orbitals Fe's Mössbauer splittings were mostly 1.6 to 3 times too large."}, "notes": ["The gradients are for atoms at rest. Vzz is the tensor's principal value of largest size. A coupling is the size of eQVzz/h, for the isotope's tabulated quadrupole moment Q (Stone, IAEA, INDC(NDS)-0833, 2021).", "Spin–orbit coupling is left out, which can move the gradients at and beside Sn. In our tests it moved some heavy elements' by next to nothing, and Bi's in Bi₂Se₃ by over half.", "The gradients are those of the magnetic state, whose order, uneven filling of the orbitals or slight distortion can give a site a gradient or an asymmetry that the structure's symmetry forbids. Where it makes a site's atoms differ, the largest is given. An NQR line leaves out the hyperfine field of that order, which would split it.", "The remaining notes are on the crystal's structure and ground state.", "r²SCAN can give a metal moments that are too large, or that the real one lacks, and can choose the wrong order."], "caution": "Some of these results are doubtful; see the notes after them.", "structure": {"origin_choice": 2, "cell": {"a": 4.253, "c": 8.025}, "sites": [["Y", "2c", 0.25, 0.25, 0.3448], ["Ti", "2a", 0.75, 0.25, 0], ["Sn", "2c", 0.25, 0.25, 0.7526]], "relaxed_in": "r²SCAN", "starting_structure": "a guess, made by putting other elements into another crystal's structure, and relaxing or resizing it with learned potentials"}, "values": {"sites": {"Y": {"Vzz_1e21_V_per_m2": -3.06, "asymmetry": 0.0}, "Ti": {"Vzz_1e21_V_per_m2": -0.09, "asymmetry": 0.0, "Vzz_axis": "along c", "isotope": "49Ti", "quadrupole_coupling_size_MHz": 0.513, "highest_NQR_line_MHz": 0.11}, "Sn": {"Vzz_1e21_V_per_m2": 1.65, "asymmetry": 0.0}}}, "ground_state": {"method": "r²SCAN", "program": "dft", "energy_above_hull_meV_per_atom": 0, "magnetic_order": "ferromagnetic"}, "notes_on_the_results": {"notes": ["At Y and Sn, a coarser mesh of k-points may change the gradient by up to a quarter, or by 0.04 × 10²¹ V/m² where it is small."]}, "run_times": {"this_property": ["r²SCAN single point with electric field gradients, 2 runs (6 atoms, spin-polarised): 23 s (1,280 k-points) and 42 s (2,744 k-points) on 16 vCPUs (AMD EPYC)."]}}